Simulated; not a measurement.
{"formula": "CsLaTiS4", "space_group": "P2_1/m", "property": "electric field gradients and quadrupole couplings", "method": {"name": "r²SCAN+rVV10", "program": "dft", "known_error": "In our tests on 74 crystals, 83 quadrupole couplings of various elements lay typically 10% from the measured ones, and within 25% four times in five, though small ones can be far off."}, "notes": ["The gradients are for atoms at rest. Vzz is the tensor's principal value of largest size. A coupling is the size of eQVzz/h, for the isotope's tabulated quadrupole moment Q (Stone, IAEA, INDC(NDS)-0833, 2021). A site's number counts its element's sites in the structure's order.", "The remaining notes are on the crystal's structure and ground state.", "The gap in r²SCAN+rVV10 is typically 20 to 30% too narrow, by our tests."], "structure": {"cell": {"a": 6.813, "b": 6.76, "c": 9.457, "beta": 108.88}, "sites": [["Cs", "2e", 0.2232, 0.25, 0.4372], ["La", "2e", 0.2716, 0.25, 0.9521], ["Ti", "2e", 0.7121, 0.25, 0.8255], ["S", "2e", 0.915, 0.25, 0.0637], ["S", "2e", 0.9146, 0.25, 0.6803], ["S", "4f", 0.5107, 0.0058, 0.2064]], "relaxed_in": "r²SCAN+rVV10", "starting_structure": "a calculated one from the Alexandria database"}, "values": {"sites": {"Cs": {"Vzz_1e21_V_per_m2": 5.25, "asymmetry": 0.36, "isotope": "133Cs", "quadrupole_coupling_size_MHz": 0.436, "highest_NQR_line_MHz": 0.092}, "La": {"Vzz_1e21_V_per_m2": 10.0, "asymmetry": 0.5, "Vzz_axis": "along b", "isotope": "139La", "quadrupole_coupling_size_MHz": 50.0, "highest_NQR_line_MHz": 10.4}, "Ti": {"Vzz_1e21_V_per_m2": -3.22, "asymmetry": 0.31, "isotope": "49Ti", "quadrupole_coupling_size_MHz": 19.2, "highest_NQR_line_MHz": 4.08}, "S1": {"Vzz_1e21_V_per_m2": -2.53, "asymmetry": 0.74, "isotope": "33S", "quadrupole_coupling_size_MHz": 4.25, "highest_NQR_line_MHz": 2.31}, "S2": {"Vzz_1e21_V_per_m2": 1.91, "asymmetry": 0.5, "isotope": "33S", "quadrupole_coupling_size_MHz": 3.21, "highest_NQR_line_MHz": 1.67}, "S3": {"Vzz_1e21_V_per_m2": -1.77, "asymmetry": 0.47, "isotope": "33S", "quadrupole_coupling_size_MHz": 2.97, "highest_NQR_line_MHz": 1.54}}}, "ground_state": {"method": "r²SCAN+rVV10", "program": "dft", "energy_above_hull_meV_per_atom": 9, "magnetic_order": "none"}, "run_times": {"this_property": ["r²SCAN+rVV10 single point with electric field gradients (14 atoms, 96 k-points): 11 s on 16 vCPUs (Intel Xeon)."]}}